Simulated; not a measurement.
{"formula": "Sb2Se3", "space_group": "Pnma", "property": "sound speeds, the Debye temperature, and rough estimates of the thermal conductivity", "method": {"name": "Christoffel's equation for sound, starting from the crystal as relaxed in RPBE", "program": "dft", "in_general": "The elastic constants, from strained cells in the ground state's own method, give the speeds and the Debye temperature. Cahill's model gives the conductivity of a glass, and Slack's formula a rough one for the crystal, with no scattering calculated and the anharmonicity guessed from Poisson's ratio. In our test on 51 measured crystals, with r²SCAN's elastic constants, Slack's was typically off by a factor of 2.6, either way. The ground state's own program gives the stresses. Our own scripts fit the elastic constants to them, and apply the published formulas."}, "caution": "Some of these results are doubtful; see the notes after them.", "structure": {"cell": {"a": 17.142, "b": 4.072, "c": 11.322}, "sites": [["Sb", "4c", 0.0382, 0.25, 0.1567], ["Sb", "4c", 0.3977, 0.25, 0.96], ["Se", "4c", 0.0337, 0.25, 0.6401], ["Se", "4c", 0.1618, 0.25, 0.3124], ["Se", "4c", 0.3959, 0.25, 0.5322]], "relaxed_in": "RPBE", "starting_structure": "a measured one from the Crystallography Open Database"}, "values": {"longitudinal_sound_speed_of_a_polycrystal_in_km/s": null, "shear_sound_speed_of_a_polycrystal_in_km/s": null, "Debye_mean_of_the_sound_speeds_in_km/s": null, "highest_sound_speed_in_any_direction_in_km/s": null, "lowest_sound_speed_in_any_direction_in_km/s": null, "acoustic_impedance_of_a_polycrystal_in_MRayl": null, "Debye_temperature_from_the_elastic_constants_in_K": null, "least_lattice_thermal_conductivity_at_300_K_by_Cahill's_model_in_W/(m_K)": null, "lattice_thermal_conductivity_at_300_K_by_Slack's_formula_in_W/(m_K)": null}, "notes_on_the_results": {"notes": ["Sound, from the elastic constants by the DFT code's RPBE: there are no speeds to give.", "Elastic constants in GPa (atoms relaxed under strains of about 1%, x along a and y in the plane of a and b): C₁₁ = 1.7, C₁₂ = 1.1, C₁₃ = 1.8, C₂₂ = 47.6, C₂₃ = 5.5, C₃₃ = 8.8, C₄₄ = 12.8, C₅₅ = 0.7, C₆₆ = −0.2.", "No moduli are given, since the strain ε₆ costs too little to tell whether the crystal is mechanically stable."], "on_the_method": {"caveats": ["Its layers, chains or molecules are all but unbound in this functional, so its volume probably depends on where the relaxation stopped."]}}, "run_times": {"this_calculation": ["RPBE relaxation in a fixed cell for the elastic constants, 7 runs (20 atoms, 72 k-points): from 88 s (3 steps) to 5.4 min (6 steps) on 16 vCPUs (Intel Xeon), summing to 24 min.", "RPBE single point for the elastic constants (20 atoms, 72 k-points): 39 s on 4 vCPUs (Intel Xeon).", "Together these used 6.4 vCPU-hours."]}}